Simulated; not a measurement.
{"property": "binding energies and charge levels of a defect pair", "host": "monoclinic HfO₂", "formula": "HfO2", "space_group": "P2_1/c", "defect": "C on a site of O next to an interstitial H", "symbol": "C_O–H_i", "method": "The defects' values and the gaps are calculated by DFT, and not measured. The main ones are the hybrid HSE06's, with PBE0's and r²SCAN's beside them where those were obtained. The program is the DFT code, a plane-wave PAW code, at 420 eV, with one mean-value k-point in each supercell. In every functional the cell is held at r²SCAN's lattice, and the host's sites and the distances between them are r²SCAN's. At each charge r²SCAN relaxed many starts in the small cell (sites, bonds made or broken, spins and random moves), and the best of those in the main cell. HSE06 then relaxed the best few at the charges that might be stable, with further starts where a carrier might settle on one atom. PBE0, whose gap is wider, relaxed HSE06's lowest states again. Charged cells have Kumagai and Oba's correction (Phys. Rev. B 89, 195205), by our own code, with the static permittivity. Band edges are the perfect crystal's in the same functional, a hybrid's from a coarse mesh plus r²SCAN's change to a fine one, and they aren't shifted to the measured gap. As a check of the size, r²SCAN's lowest structures were relaxed again in the large cell. There is no spin–orbit coupling, dispersion term or vibrational energy. Each run's spin is collinear and fixed. Open shells with no net spin were tried only on dangling bonds in a covalent crystal, or where some moments had turned over by themselves. Holes on separate anions were mostly tried only with parallel spins, so their net spin is undecided.", "known_error": "Against 60 measured levels of pairs, most of them in Si and none a deep one in an oxide, this method's HSE06 missed by 0.09 eV on average and by at most 0.42, so close levels or spins may be in the wrong order, and 14 of the 60 came out metastable or at or beyond a band's edge. Against 18 measured binding energies HSE06 missed by 0.21 eV on average and by at most 0.74, nearly always binding too strongly. Other functionals' values weren't checked against measurements. Levels in wide-gap oxides and nitrides are probably less sure, since they move with the share of exact exchange. The large cell moved about 95% of r²SCAN's levels and bindings by 0.09 eV or less, though it tends to move a layered host's further. Searching 61 defects again, with three times the random moves, found a lower state in HSE06 for 5 of them, by 0.2 to 0.5 eV, and at 7 of 183 stable charges.", "definitions": "The two parts are nearest neighbours of their kinds of site, and an interstitial lies beside its partner or on an atom beside it. A binding energy is the separate parts' energy less the pair's, so it's positive where they attract. At a fixed charge the parts share it in the cheapest way that their counted states allow, which may leave a hole (h⁺) or an electron (e⁻) to the crystal. At a given Fermi level each has its own stable charge, and electrons come and go at that level. A neutral defect is the lowest of its neutral state and its charged ones with their carriers given to the crystal, at the band's edge or self-trapped. Each charge has the lowest sites, shape and spin that were found for it, so a level may join states on unlike sites. Levels are thermodynamic. Stable charges, structures and unlabelled values are HSE06's. A level at or just beyond an edge is of a localised state, and may lie inside the real gap, above all where HSE06's is too narrow. Another functional's values are for the same charges, from its own valence band, and may lie outside its own gap. They're left out where no such state was obtained in it, or its lowest isn't counted. A state isn't counted if a carrier has over 30% of its weight spread on the far half of the atoms, so shallow, hydrogen-like levels are missing, and such a donor or acceptor shows as charged across the gap. Nor is one in which the host breaks down at an extreme charge, by joining its anions with more holes than the parts bring or by further atoms leaving their sites, though most that have a milder charge's shape do count, as do most pairs with v_O at +2. Such states weren't searched in full. A state's energy is its cell's less the perfect cell's, with its electrons exchanged at the valence band's top and no reservoir for its atoms. Its nearest atoms are in Å from its middle. An atom's moment is the spin in its share of the cell, which can be a neighbour's dangling bond's. A small v is a vacancy.", "notes_with_values_in_HSE06_unless_they_name_another_method": ["Some of these results are doubtful; see the notes after them."], "band_gap_eV": {"HSE06": 5.69, "PBE0": 6.45, "r2SCAN": 4.59}, "binding_energies": {"at_fixed_charge": [{"reaction": "C_O(+6) + H_i(+1) → C_O–H_i(+7)", "binding_eV": {"HSE06": -1.83, "PBE0": -1.85, "r2SCAN": -1.89, "r2SCAN_in_the_large_cell": -2.07}}, {"reaction": "C_O(+4) + H_i(+1) → C_O–H_i(+5)", "binding_eV": {"HSE06": -0.4, "PBE0": -0.42, "r2SCAN": -0.52, "r2SCAN_in_the_large_cell": -0.51}}, {"reaction": "C_O(+2) + H_i(+1) → C_O–H_i(+3)", "binding_eV": {"HSE06": 1.06, "PBE0": 1.05, "r2SCAN": 0.93, "r2SCAN_in_the_large_cell": 0.94}}, {"reaction": "C_O(0) + H_i(+1) → C_O–H_i(+1)", "binding_eV": {"HSE06": 1.84, "PBE0": 1.86, "r2SCAN": 1.79, "r2SCAN_in_the_large_cell": 1.81}}, {"reaction": "C_O(-2) + H_i(+1) → C_O–H_i(-1)", "binding_eV": {"HSE06": 1.92, "PBE0": 1.93, "r2SCAN": 1.9, "r2SCAN_in_the_large_cell": 1.92}}, {"reaction": "C_O(-2) + H_i(-1) → C_O–H_i(-3)", "binding_eV": {"HSE06": -0.19, "PBE0": -0.19, "r2SCAN": -0.18, "r2SCAN_in_the_large_cell": -0.23}}], "by_fermi_level_in_HSE06": [{"fermi_level": "the host's own trapped hole's", "reaction": "C_O(+6) + H_i(+1) → C_O–H_i(+7)", "binding_eV": {"HSE06": -1.83}}, {"fermi_level": "mid-gap", "reaction": "C_O(+3) + H_i(+1) + 3 e⁻ → C_O–H_i(+1)", "binding_eV": {"HSE06": 1.56}}, {"fermi_level": "the conduction band's bottom", "reaction": "C_O(-2) + H_i(-1) → C_O–H_i(-3)", "binding_eV": {"HSE06": -0.19}}], "between_neutral_defects_in_HSE06": {"binding_eV": {"HSE06": 4.14}, "with_their_carriers_in_the_crystal": []}}, "stable_charges_in_HSE06": [7, 5, 3, 1, -1, -3], "charge_transition_levels": [{"transition": "(+7/+5)", "above_valence_band_eV": {"HSE06": 1.35, "PBE0": 1.73, "r2SCAN": 0.57, "r2SCAN_in_the_large_cell": 0.48}, "below_conduction_band_in_HSE06_eV": 4.34}, {"transition": "(+5/+3)", "above_valence_band_eV": {"HSE06": 2.05, "PBE0": 2.43, "r2SCAN": 1.2, "r2SCAN_in_the_large_cell": 1.21}, "below_conduction_band_in_HSE06_eV": 3.63}, {"transition": "(+3/+1)", "above_valence_band_eV": {"HSE06": 2.54, "PBE0": 2.92, "r2SCAN": 1.72, "r2SCAN_in_the_large_cell": 1.72}, "below_conduction_band_in_HSE06_eV": 3.15}, {"transition": "(+1/-1)", "above_valence_band_eV": {"HSE06": 2.87, "PBE0": 3.26, "r2SCAN": 2.07, "r2SCAN_in_the_large_cell": 2.08}, "below_conduction_band_in_HSE06_eV": 2.81}, {"transition": "(-1/-3)", "above_valence_band_eV": {"HSE06": 5.11, "PBE0": 5.5, "r2SCAN": 4.29, "r2SCAN_in_the_large_cell": 4.32}, "below_conduction_band_in_HSE06_eV": 0.58}], "levels_of_metastable_charges_between": [{"transition": "(+7/+6)", "above_valence_band_eV": {"HSE06": 2.16, "r2SCAN": 1.29}, "below_conduction_band_in_HSE06_eV": 3.53}, {"transition": "(+6/+5)", "above_valence_band_eV": {"HSE06": 0.54, "r2SCAN": -0.14}, "below_conduction_band_in_HSE06_eV": 5.15}, {"transition": "(+5/+4)", "above_valence_band_eV": {"HSE06": 2.6, "r2SCAN": 1.59}, "below_conduction_band_in_HSE06_eV": 3.09}, {"transition": "(+4/+3)", "above_valence_band_eV": {"HSE06": 1.51, "r2SCAN": 0.82}, "below_conduction_band_in_HSE06_eV": 4.18}, {"transition": "(+3/+2)", "above_valence_band_eV": {"HSE06": 2.64, "r2SCAN": 1.7}, "below_conduction_band_in_HSE06_eV": 3.04}, {"transition": "(+2/+1)", "above_valence_band_eV": {"HSE06": 2.44, "r2SCAN": 1.75}, "below_conduction_band_in_HSE06_eV": 3.25}, {"transition": "(+1/0)", "above_valence_band_eV": {"HSE06": 3.14, "r2SCAN": 2.17}, "below_conduction_band_in_HSE06_eV": 2.54}, {"transition": "(0/-1)", "above_valence_band_eV": {"HSE06": 2.6, "r2SCAN": 1.98}, "below_conduction_band_in_HSE06_eV": 3.08}, {"transition": "(-2/-3)", "above_valence_band_eV": {"HSE06": 3.13}, "below_conduction_band_in_HSE06_eV": 2.55}], "parts_alone": {"C_O": {"stable_charges_in_HSE06": [6, 4, 3, 1, -2], "charge_transition_levels": [{"transition": "(+6/+4)", "above_valence_band_eV": {"HSE06": 2.06, "PBE0": 2.44, "r2SCAN": 1.26, "r2SCAN_in_the_large_cell": 1.26}, "below_conduction_band_in_HSE06_eV": 3.62}, {"transition": "(+4/+3)", "above_valence_band_eV": {"HSE06": 2.62, "PBE0": 3.0, "r2SCAN": 1.74, "r2SCAN_in_the_large_cell": 1.76}, "below_conduction_band_in_HSE06_eV": 3.07}, {"transition": "(+3/+1)", "above_valence_band_eV": {"HSE06": 2.87, "PBE0": 3.25, "r2SCAN": 2.06, "r2SCAN_in_the_large_cell": 2.05}, "below_conduction_band_in_HSE06_eV": 2.82}, {"transition": "(+1/-2)", "above_valence_band_eV": {"HSE06": 2.97, "PBE0": 3.36, "r2SCAN": 2.19, "r2SCAN_in_the_large_cell": 2.2}, "below_conduction_band_in_HSE06_eV": 2.72}], "levels_of_metastable_charges_between": [{"transition": "(+6/+5)", "above_valence_band_eV": {"HSE06": 2.76, "r2SCAN": 1.94}, "below_conduction_band_in_HSE06_eV": 2.93}, {"transition": "(+5/+4)", "above_valence_band_eV": {"HSE06": 1.36, "r2SCAN": 0.58}, "below_conduction_band_in_HSE06_eV": 4.32}, {"transition": "(+3/+2)", "above_valence_band_eV": {"HSE06": 2.95, "PBE0": 3.33, "r2SCAN": 2.12, "r2SCAN_in_the_large_cell": 2.11}, "below_conduction_band_in_HSE06_eV": 2.74}, {"transition": "(+2/+1)", "above_valence_band_eV": {"HSE06": 2.79, "PBE0": 3.17, "r2SCAN": 1.99, "r2SCAN_in_the_large_cell": 1.99}, "below_conduction_band_in_HSE06_eV": 2.9}, {"transition": "(+1/0)", "above_valence_band_eV": {"HSE06": 3.08, "PBE0": 3.48, "r2SCAN": 2.31, "r2SCAN_in_the_large_cell": 2.32}, "below_conduction_band_in_HSE06_eV": 2.61}, {"transition": "(0/-1)", "above_valence_band_eV": {"HSE06": 2.87, "PBE0": 3.24, "r2SCAN": 1.99, "r2SCAN_in_the_large_cell": 2.0}, "below_conduction_band_in_HSE06_eV": 2.82}, {"transition": "(-1/-2)", "above_valence_band_eV": {"HSE06": 2.96, "PBE0": 3.36, "r2SCAN": 2.26, "r2SCAN_in_the_large_cell": 2.28}, "below_conduction_band_in_HSE06_eV": 2.73}]}, "H_i": {"stable_charges_in_HSE06": [1, -1], "charge_transition_levels": [{"transition": "(+1/-1)", "above_valence_band_eV": {"HSE06": 4.05, "PBE0": 4.44, "r2SCAN": 3.25, "r2SCAN_in_the_large_cell": 3.24}, "below_conduction_band_in_HSE06_eV": 1.63}], "levels_of_metastable_charges_between": [{"transition": "(+1/0)", "above_valence_band_eV": {"HSE06": 5.44, "r2SCAN": 4.51}, "below_conduction_band_in_HSE06_eV": 0.25}, {"transition": "(0/-1)", "above_valence_band_eV": {"HSE06": 2.67, "r2SCAN": 1.98}, "below_conduction_band_in_HSE06_eV": 3.02}]}}, "states": [{"method": "HSE06", "charge": 7, "stable_for_fermi_levels_eV": [0.0, 1.35], "net_spin_μB": 0, "structure": "One H lies between the sites, with 1 O at 0.97 Å. One C lies between the sites, with 4 O at 1.37 to 1.39 Å and 3 Hf at 2.43 to 2.79 Å. A 3-fold site of O is empty, 4.75 Å from the H and 2.60 Å from the C. Those two atoms are 2.98 Å apart. Of the host's other atoms, these have drawn apart: O–Hf from 2.16 to 3.31 Å.", "energy_eV": {"HSE06": 290.738}, "of_which_Kumagai_Oba_correction_eV": 4.365, "nearest_atoms": ["H -0.31 0.57 -2.41", "C 0.94 -0.22 0.17", "O 0.12 -0.21 -2.82", "O 1.90 -0.31 -0.81", "O 0.40 1.00 0.52", "O -0.13 -1.05 -0.15", "O 1.57 -0.77 1.29", "O 0.74 2.21 -1.95", "O -1.57 1.86 -3.69", "O -2.69 -0.84 1.45", "Hf -1.92 -2.07 3.06", "Hf 1.29 0.86 2.72", "Hf 2.03 0.85 -2.76", "Hf -1.66 0.42 0.23", "Hf 1.55 -2.56 -0.09", "O -0.95 -1.02 4.59", "O -2.07 1.80 -1.14", "Hf -0.56 0.33 -4.95", "O -0.14 2.09 3.21", "Hf -1.04 -2.00 -2.31", "O -2.03 -0.84 -3.89", "O -0.07 -2.85 3.14", "O 1.19 1.39 -4.55", "O -2.48 -0.75 -1.27", "Hf -0.95 3.36 -2.29", "O -2.38 1.82 1.54"], "next_state_found": {"method": "HSE06", "higher_by_eV": {"HSE06": 0.05}, "net_spin_μB": 0, "structure": "One H lies between the sites, with 1 O at 0.98 Å. One C lies between the sites, with 3 O at 1.25 to 1.28 Å and 3 Hf at 2.60 to 2.63 Å. A 3-fold site of O is empty, 3.10 Å from the H and 2.13 Å from the C. Those two atoms are 3.57 Å apart. Of the host's other atoms, these have drawn together: Hf–O from 3.57 to 2.74 Å. Of the host's other atoms, these have drawn apart: Hf–O from 2.04 to 2.76 Å and O–Hf from 2.16 to 2.87 Å."}}, {"method": "HSE06", "charge": 6, "stable_for_fermi_levels_eV": null, "net_spin_μB": 1, "structure": "One H lies between the sites, with 1 O at 0.98 Å. One C lies between the sites, with 3 O at 1.35 to 1.36 Å and 3 Hf at 2.61 to 2.71 Å. A 3-fold site of O is empty, 4.72 Å from the H and 2.49 Å from the C. Those two atoms are 2.87 Å apart. Its largest moments, in μB, are 0.61 on C.", "energy_eV": {"HSE06": 292.897}, "of_which_Kumagai_Oba_correction_eV": 3.258}, {"method": "HSE06", "charge": 5, "stable_for_fermi_levels_eV": [1.35, 2.05], "net_spin_μB": 0, "structure": "One C lies between the sites, with 1 H at 1.07 Å, 3 O at 1.37 to 1.39 Å and 3 Hf at 2.59 to 2.72 Å. One H lies between the sites, with 1 C at 1.07 Å, 6 O at 1.98 to 2.36 Å and 1 Hf at 2.30 Å. A 3-fold site of O is empty, 2.46 Å from the C and 3.49 Å from the H. Those two atoms are 1.07 Å apart. Of the host's other atoms, these have drawn apart: Hf–O from 2.25 to 2.98 Å and Hf–O from 2.04 to 2.86 Å.", "energy_eV": {"HSE06": 293.434}, "of_which_Kumagai_Oba_correction_eV": 2.32, "nearest_atoms": ["C 0.31 0.05 -0.39", "H 0.75 -0.43 -1.24", "O -0.58 1.02 -0.78", "O -0.36 -0.90 0.33", "O 1.29 0.62 0.42", "O 2.22 0.86 -1.96", "O 0.31 -2.14 -2.50", "Hf 1.54 -0.68 -3.38", "Hf -2.38 2.08 2.45", "Hf 0.86 -0.84 2.13", "O -3.22 0.90 0.84", "O 2.67 -1.73 -1.73", "Hf -2.24 -0.38 -0.36", "O -1.39 1.03 3.96", "Hf 1.18 2.50 -0.79", "O -0.20 0.40 -3.56", "Hf 1.19 -3.02 -0.80", "O -0.53 2.88 2.54", "O -0.55 -2.10 2.66", "Hf 3.38 -0.26 -0.37", "O 2.08 -1.88 0.88", "O -2.89 -1.82 0.95", "O 1.37 0.76 3.27"], "next_state_found": {"method": "HSE06", "higher_by_eV": {"HSE06": 0.61}, "net_spin_μB": 0, "structure": "One H lies between the sites, with 1 O at 0.97 Å. One C lies between the sites, with 2 O at 1.30 to 1.31 Å and 2 Hf at 2.40 to 2.63 Å. A 3-fold site of O is empty, 2.60 Å from the H and 2.13 Å from the C. Those two atoms are 2.96 Å apart."}}, {"method": "HSE06", "charge": 4, "stable_for_fermi_levels_eV": null, "net_spin_μB": 1, "structure": "One C lies between the sites, with 1 H at 1.10 Å, 2 O at 1.34 to 1.35 Å and 2 Hf at 2.44 to 2.63 Å. One H lies between the sites, with 1 C at 1.10 Å, 4 O at 2.05 to 2.31 Å and 1 Hf at 2.45 Å. A 3-fold site of O is empty, 2.18 Å from the C and 1.58 Å from the H. Those two atoms are 1.10 Å apart. Its largest moments, in μB, are 0.52 on C, 0.12 on O and 0.11 on O.", "energy_eV": {"HSE06": 296.035}, "of_which_Kumagai_Oba_correction_eV": 1.563}, {"method": "HSE06", "charge": 3, "stable_for_fermi_levels_eV": [2.05, 2.54], "net_spin_μB": 0, "structure": "One C lies between the sites, with 1 H at 1.08 Å, 2 O at 1.42 to 1.43 Å and 3 Hf at 2.35 to 2.69 Å. One H lies between the sites, with 1 C at 1.08 Å, 5 O at 2.03 to 2.32 Å and 1 Hf at 2.32 Å. A 3-fold site of O is empty, 1.39 Å from the C and 1.66 Å from the H. Those two atoms are 1.08 Å apart. Of the host's other atoms, these have drawn apart: Hf–O from 2.25 to 2.99 Å.", "energy_eV": {"HSE06": 297.542}, "of_which_Kumagai_Oba_correction_eV": 0.848, "nearest_atoms": ["C -0.03 0.60 0.15", "H 0.43 0.09 -0.68", "O -0.81 1.66 -0.37", "O 1.00 1.25 0.91", "O 0.03 -1.54 -2.03", "O 1.91 1.49 -1.45", "Hf -2.36 0.37 0.36", "Hf 0.27 -0.03 2.55", "Hf 0.87 -2.35 -0.27", "O 1.63 -1.19 1.38", "Hf 1.23 -0.03 -2.85", "O 2.37 -1.09 -1.21", "O -1.50 0.97 2.23", "O -0.98 -3.14 -0.34", "Hf 0.85 3.11 -0.26", "O -0.51 1.05 -3.06", "Hf 3.03 0.38 0.17", "O -0.85 -1.59 3.08", "O -2.78 -1.07 -1.11"], "next_state_found": {"method": "HSE06", "higher_by_eV": {"HSE06": 0.08}, "net_spin_μB": 0, "structure": "One C lies between the sites, with 1 H at 1.09 Å, 2 O at 1.41 to 1.48 Å and 3 Hf at 2.37 to 2.57 Å. One H lies between the sites, with 1 C at 1.09 Å and 4 O at 1.90 to 2.22 Å. A 3-fold site of O is empty, 1.54 Å from the C and 1.93 Å from the H. Those two atoms are 1.09 Å apart."}}, {"method": "HSE06", "charge": 2, "stable_for_fermi_levels_eV": null, "net_spin_μB": 1, "structure": "One H lies between the sites, with 1 C at 1.09 Å, 3 O at 2.01 to 2.19 Å and 1 Hf at 2.29 Å. One C lies between the sites, with 1 H at 1.09 Å, 1 O at 1.38 Å and 3 Hf at 2.32 to 2.73 Å. A 3-fold site of O is empty, 1.82 Å from the H and 1.22 Å from the C. Those two atoms are 1.09 Å apart. Its largest moments, in μB, are 0.57 on C and 0.12 on O.", "energy_eV": {"HSE06": 300.185}, "of_which_Kumagai_Oba_correction_eV": 0.397}, {"method": "HSE06", "charge": 1, "stable_for_fermi_levels_eV": [2.54, 2.87], "net_spin_μB": 0, "structure": "One H lies between the sites, with 1 C at 1.08 Å, 4 O at 2.06 to 2.38 Å and 1 Hf at 2.39 Å. One C lies between the sites, with 1 H at 1.08 Å, 1 O at 1.51 Å and 3 Hf at 2.17 to 2.83 Å. A 3-fold site of O is empty, 1.67 Å from the H and 1.01 Å from the C. Those two atoms are 1.08 Å apart.", "energy_eV": {"HSE06": 302.621}, "of_which_Kumagai_Oba_correction_eV": 0.103, "nearest_atoms": ["H -0.48 0.61 0.41", "C 0.19 -0.24 0.29", "O 0.06 -0.98 1.60", "O -2.00 1.79 1.21", "Hf 2.10 0.72 -0.33", "Hf -1.00 -2.03 -0.02", "Hf -0.50 0.32 -2.66", "O 0.94 2.38 0.23", "O -1.50 1.80 -1.39", "Hf -1.34 0.32 2.61", "O 1.24 1.27 -2.21", "O -1.91 -0.87 -1.62", "O -2.47 -0.80 1.03", "O 0.69 -1.24 -3.23", "O 2.76 -0.79 1.00", "Hf -3.09 0.70 -0.41", "O 0.38 1.40 2.90", "Hf -0.86 3.33 0.01", "O 0.82 -2.98 0.27", "O 3.09 -0.82 -1.60"], "next_state_found": {"method": "HSE06", "higher_by_eV": {"HSE06": 0.22}, "net_spin_μB": 0, "structure": "One H lies between the sites, with 1 C at 1.08 Å, 4 O at 2.10 to 2.29 Å and 2 Hf at 2.42 to 2.51 Å. One C lies 0.92 Å from a 3-fold site of O, with 1 H at 1.08 Å, 1 O at 1.52 Å and 3 Hf at 2.25 to 2.37 Å. Those two atoms are 1.08 Å apart."}}, {"method": "HSE06", "charge": 0, "stable_for_fermi_levels_eV": null, "net_spin_μB": 1, "structure": "One H lies between the sites, with 1 C at 1.09 Å, 3 O at 2.24 to 2.55 Å and 3 Hf at 2.24 to 2.60 Å. One C lies 0.30 Å from a 3-fold site of O, with 1 H at 1.09 Å, 3 Hf at 2.18 to 2.30 Å and 4 O at 2.62 to 2.76 Å. Those two atoms are 1.09 Å apart. Its largest moments, in μB, are 0.68 on C.", "energy_eV": {"HSE06": 305.764}, "of_which_Kumagai_Oba_correction_eV": 0}, {"method": "HSE06", "charge": -1, "stable_for_fermi_levels_eV": [2.87, 5.11], "net_spin_μB": 0, "structure": "One C lies on a 4-fold site of O, with 1 H at 1.11 Å, 4 Hf at 2.15 to 2.25 Å and 4 O at 2.65 to 2.78 Å. One H lies between the sites, with 1 C at 1.11 Å, 3 Hf at 2.17 to 2.50 Å and 5 O at 2.18 to 2.59 Å. Those two atoms are 1.11 Å apart.", "energy_eV": {"HSE06": 308.367}, "of_which_Kumagai_Oba_correction_eV": 0.077, "nearest_atoms": ["C -0.46 -0.25 0.19", "H 0.46 0.25 -0.19", "Hf -2.04 -1.34 1.16", "Hf 0.07 1.22 1.71", "O 2.29 -0.80 -0.73", "Hf 0.50 -1.87 -1.00", "Hf -1.67 0.76 -1.41", "O -0.10 -0.39 -2.47", "O 1.70 1.82 -1.68", "O 1.84 0.11 1.95", "O -1.06 2.33 0.00", "O -2.91 -0.71 -0.68", "O -1.00 -0.34 2.92", "O 1.28 2.69 0.93", "O -1.03 -3.01 0.00"], "next_state_found": {"method": "HSE06", "higher_by_eV": {"HSE06": 0.03}, "net_spin_μB": 0, "structure": "One C lies on a 4-fold site of O, with 1 H at 1.10 Å, 4 Hf at 2.17 to 2.23 Å and 5 O at 2.65 to 2.79 Å. One H lies between the sites, with 1 C at 1.10 Å, 3 O at 2.06 to 2.37 Å and 3 Hf at 2.19 to 2.41 Å. Those two atoms are 1.10 Å apart."}}, {"method": "HSE06", "charge": -2, "stable_for_fermi_levels_eV": null, "net_spin_μB": 1, "structure": "One C lies on a 4-fold site of O, with 4 Hf at 2.15 to 2.28 Å and 4 O at 2.67 to 2.74 Å. One H lies between the sites, with 2 Hf at 1.94 to 1.98 Å and 4 O at 2.15 to 2.25 Å. Those two atoms are 3.39 Å apart. Its largest moments, in μB, are 0.69 on C and 0.10 on Hf.", "energy_eV": {"HSE06": 315.447}, "of_which_Kumagai_Oba_correction_eV": 0.304}, {"method": "HSE06", "charge": -3, "stable_for_fermi_levels_eV": [5.11, 5.69], "net_spin_μB": 0, "structure": "One C lies on a 4-fold site of O, with 4 Hf at 2.10 to 2.15 Å and 3 O at 2.64 to 2.72 Å. One H lies between the sites, with 2 Hf at 1.96 to 1.99 Å and 4 O at 2.16 to 2.24 Å. Those two atoms are 3.51 Å apart.", "energy_eV": {"HSE06": 318.58}, "of_which_Kumagai_Oba_correction_eV": 0.704, "nearest_atoms": ["C -1.68 -0.46 -0.19", "H 1.68 0.46 0.19", "Hf 2.24 0.55 -1.69", "Hf 1.77 -1.45 0.73", "Hf -1.10 0.94 1.26", "Hf -3.22 -1.53 0.79", "Hf -0.69 -1.97 -1.34", "Hf -2.79 0.54 -1.74", "O 0.46 -0.30 1.80", "O 2.99 2.12 -0.39", "O 3.60 -0.53 -0.19", "O 1.21 -1.17 -1.27", "O 0.11 2.49 0.54", "Hf 4.01 0.99 1.23", "O -4.14 -0.87 -1.06", "O -2.25 2.17 -0.40", "O -1.26 -0.55 -2.88", "O 2.46 2.11 2.23", "O 2.95 -0.50 2.44", "O 0.55 1.65 -2.06", "O -2.21 -0.54 2.55", "O -2.22 -3.22 -0.37"], "next_state_found": {"method": "HSE06", "higher_by_eV": {"HSE06": 0.17}, "net_spin_μB": 0, "structure": "One C lies on a 4-fold site of O, with 4 Hf at 2.09 to 2.15 Å and 2 O at 2.63 to 2.67 Å. One H lies between the sites, with 2 Hf at 1.95 to 2.00 Å and 4 O at 2.15 to 2.22 Å. Those two atoms are 2.77 Å apart."}}], "search": {"charges_tried": [-5, -4, -3, -2, -1, 0, 1, 2, 3, 4, 5, 6, 7, 8], "r2SCAN_relaxations_in_the_small_cell": 828, "r2SCAN_relaxations_in_the_main_cell": 87, "HSE06_relaxations": 47}, "host_crystal": {"lattice": "relaxed in r²SCAN", "primitive_cell_Å": ["5.1140 0.0000 -0.0063", "0.0000 5.1815 0.0000", "-0.8642 0.0000 5.2243"], "atoms_Å": ["Hf 0.8923 0.2168 1.5230", "Hf 3.3574 4.9648 3.6950", "Hf 3.7896 2.8075 1.0828", "Hf 0.4602 2.3740 4.1351", "O -0.1845 3.8465 2.7241", "O 4.4343 1.3350 2.4938", "O 4.0022 1.2557 5.1060", "O 0.2476 3.9258 0.1120", "O 1.6318 0.8613 3.4243", "O 2.6180 4.3202 1.7937", "O 2.1859 3.4521 4.4058", "O 2.0639 1.7294 0.8121"], "static_permittivity_in_r2SCAN_xx_yy_zz": [19.8, 18.3, 15.0], "supercells": {"small": {"atoms": 96, "nearest_image_Å": 10.6}, "main": {"atoms": 144, "nearest_image_Å": 12.4, "matrix": [[-1, 2, -1], [1, 2, 1], [2, -1, -1]], "k_point": [0.23, -0.23, -0.208]}, "large": {"atoms": 288, "nearest_image_Å": 15.9}}}, "notes_on_the_results": {"notes_with_values_in_HSE06_unless_they_name_another_method": ["C_O–H_i(+7) has a charge correction of 4.4 eV, so its energy is less sure.", "C_O–H_i(+7) fits a point charge poorly, so its correction may be off by 0.2 eV, by a rough estimate.", "C_O–H_i(+5) fits a point charge poorly, so its correction may be off by 0.2 eV, by a rough estimate.", "C_O(+6) has more of the host's atoms off their sites than at -2, so its further carriers may be held by the rearranged host as much as by the defect.", "C_O(+6) has a charge correction of 3.3 eV, so its energy is less sure.", "C_O(+6) fits a point charge poorly, so its correction may be off by 0.2 eV, by a rough estimate.", "C_O(+2) has another spin within 0.1 eV, so its spin is undecided.", "In HSE06 the host traps a hole by itself, 0.10 eV from the band's edge, so a further one that a defect holds no more than 0.05 eV deeper isn't counted."]}, "run_times": ["search of many r²SCAN relaxations, four at a time, in the small cell, 18 runs (96 to 97 atoms): 1,965 to 4,614 s each on 16 vCPUs (AMD EPYC).", "r²SCAN relaxation, in the main cell, 88 runs: 79 to 576 s each on 8 vCPUs (AMD EPYC, Intel Xeon).", "HSE06 band edges, in the primitive cell (12 atoms): 17 s on 32 vCPUs (AMD EPYC).", "r²SCAN band edges, in the primitive cell, 2 runs (12 atoms): 8 to 42 s each on 32 vCPUs (AMD EPYC).", "HSE06 relaxation, in the main cell, 48 runs: 7 to 24 s each on one H100.", "r²SCAN relaxation, in the large cell: 94 s on 32 vCPUs (AMD EPYC).", "r²SCAN relaxation, in the large cell, 6 runs: 7 to 9 s each on one H100.", "PBE0 relaxation, in the main cell, 7 runs: 6 to 8 s each on one H100.", "PBE0 band edges, in the primitive cell (12 atoms): 15 s on 32 vCPUs (AMD EPYC)."]}